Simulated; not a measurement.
{"formula": "LiNO3", "space_group": "R-3c", "property": "relaxed structure and ground state", "method": {"name": "rev-vdW-DF2", "program": "VASP 6.6.1", "in_general": "The crystal is relaxed with density functional theory in VASP, a plane-wave PAW code, using rev-vdW-DF2, a nonlocal van der Waals functional, with spin. DFT starts from a learned potential's guess (PET-MAD or PET-OMat) where that lies near the starting structure, and from the starting structure too where the guess goes far. A few collinear magnetic orders are tried wherever a moment survives, and the relaxation keeps the starting symmetry unless such an order lowers it. All this is at 0 K, for perfectly ordered crystals, without zero-point energy, spin–orbit coupling or a Hubbard U. VASP gives the energies, forces and stresses, and our own optimiser moves the atoms and the cell, with the stress corrected for the finite cutoff."}, "structure": {"cell": {"a": 4.704, "c": 15}, "sites": [["Li", "6b", 0, 0, 0], ["N", "6a", 0, 0, 0.25], ["O", "18e", 0.2683, 0, 0.25]], "relaxed_in": "rev-vdW-DF2", "starting_structure": "a calculated one from the Materials Project", "before_relaxation": {"space_group": "R-3c", "cell": {"a": 4.655, "c": 14.836}, "sites": [["Li", "6b", 0, 0, 0], ["N", "6a", 0, 0, 0.25], ["O", "18e", 0.2702, 0, 0.25]]}}, "values": {"volume_Å3_per_atom": 9.58, "density_g_per_cm3": 2.39, "formation_energy_eV_per_atom": -1.086, "band_gap_eV": 3.06, "least_direct_gap_eV": 3.41, "magnetic_order": "none"}, "notes_on_the_results": {"notes": ["Relaxed LiNO₃: space group R-3c, 10 atoms in the primitive cell, 9.58 Å³ per atom, 2.39 g/cm³", "Neighbours: Li has 6 O at 2.14 Å [LiO₆ octahedron]. N has 3 O at 1.26 Å. O has 1 N at 1.26 Å and 2 Li at 2.14 Å. The shortest Li–Li distance is 3.69 Å.", "Formation energy: −1.086 eV per atom, from bcc Li (space group Im-3m), N₂ molecules and O₂ molecules.", "Magnetism: no moments survive from a start with parallel spins.", "Band gap (rev-vdW-DF2): 3.06 eV, indirect, from a point near k = (0.24, 0.38, 1) to a point near k = (0, 0, 0.68). The least direct gap is 3.41 eV, at the zone-boundary point k = (0, 0.5, 1). Here k is in the reciprocal axes of the conventional cell."]}, "run_times": {"this_calculation": ["VASP, rev-vdW-DF2 single point, 2 runs (10 atoms): 25 s (4×4×4 k-mesh, spin-polarised, light settings) and 38 s (200 k-points) on 16 vCPUs (AMD EPYC).", "The learned potential PET-OMat, finite-difference Hessian to precondition DFT's relaxation (10 atoms): 13 s on 4 vCPUs (AMD EPYC).", "VASP, rev-vdW-DF2 relaxation (10 atoms, 4×4×4 k-mesh, 4 steps): 62 s on 16 vCPUs (AMD EPYC).", "VASP, rev-vdW-DF2 single point with band energies (10 atoms, 108 k-points, bands at 172 k-points): 65 s on 16 vCPUs (AMD EPYC).", "Together these used 52 vCPU-minutes."]}}